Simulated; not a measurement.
{"formula": "Ca3Nd2UN6", "space_group": "C2/m", "property": "Bader charges", "method": {"name": "r²SCAN, with Bader's analysis of the density", "program": "our DFT code", "known_error": "In our tests on ten compounds of lanthanides with 4f in the core, our DFT code's charge on the lanthanide was 0.03 to 0.08 e higher than VASP's, and no other element's differed by more."}, "notes": ["A Bader charge is not an oxidation state: in a salt it's usually smaller, and in an alloy it also counts how the atoms share the space.", "Our own script averages the atoms' charges, and gives any maximum of the density on a bond between two like atoms of a non-metal or metalloid to those atoms.", "The values leave out spin–orbit coupling.", "The remaining notes are on the crystal's structure and ground state.", "Nd is calculated as trivalent, with its 4f electrons held in the core, so their moment and levels are left out. Its PAW file is pslibrary's, regenerated with an added f projector that was set by agreement with VASP.", "In our tests against measurement, r²SCAN bound U₂N₃ too strongly, by 0.12 to 0.15 eV per atom, though it had UN's formation energy right.", "The gap in r²SCAN is typically 20 to 30% too narrow, by our tests.", "With spin–orbit coupling a gap in r²SCAN is usually too narrow, so it needn't be nearer the real one than the gap without.", "The ground state's values with spin–orbit coupling are our DFT code's without it, plus the changes that VASP finds in r²SCAN, since our DFT code can't add it with our PAW files that hold 4f electrons in the core."], "caution": "The crystal's structure or ground state is in some doubt; see the notes after the results.", "values": {"mean_charges_e": {"Ca": 1.46, "Nd": 1.87, "U": 2.44, "N": -1.76}, "mean_basin_volumes_Å3": {"Ca": 12.7, "Nd": 17.3, "U": 15.3, "N": 16.8}}, "structure": {"cell": {"a": 6.171, "b": 10.699, "c": 6.085, "beta": 109.85}, "sites": [["Ca", "2a", 0, 0, 0], ["Ca", "4g", 0, 0.3379, 0], ["Nd", "4h", 0, 0.1672, 0.5], ["U", "2d", 0, 0.5, 0.5], ["N", "4i", 0.2754, 0, 0.7177], ["N", "8j", 0.2243, 0.3505, 0.7251]], "relaxed_in": "r²SCAN", "starting_structure": "a calculated one from the Alexandria database"}, "ground_state": {"method": "r²SCAN", "program": "our DFT code", "energy_above_hull_meV_per_atom": 8, "magnetic_order_without_4f_moments": "none"}, "notes_on_the_results": {"notes": ["The remaining notes are on the crystal's structure and ground state.", "The ground state's band edges weren't searched for again with spin–orbit coupling, so its gap with that may be too wide."]}, "run_times": {"this_property": ["Our DFT code, r²SCAN single point with Bader charges (12 atoms, 6×6×6 k-mesh): 38 s on 4 vCPUs (Intel Xeon)."]}}